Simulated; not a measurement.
{"formula": "BiTiTaO6", "space_group": "P-31c", "property": "orbital make-up of the electronic states", "method": {"name": "r²SCAN, with Löwdin's projections of the states", "program": "our DFT code", "known_error": "In our tests on 61 crystals, our DFT code and VASP agreed within 0.05 eV on a centre and 1 point on a share nine times in ten, but another choice of orbitals often changes a share by 10 to 60% of itself, and typically moves a centre by 0.1 eV, or by 0.3 for an early metal's d and 0.7 for a metal's p."}, "notes": ["Our DFT code projects the states on free atoms' orbitals, made orthogonal by Löwdin's method, and our own script averages over energy, so counts and shares are approximate.", "A shell's centre is the mean energy of the middle 80% of its filled states, over all its element's atoms, and its marks are the means around their 10% and 90% points. Its count includes its share of the bonds, so a formally empty shell has one too.", "What a shell has below the lowest energy that is counted, as in the 2s bands of N, O and F, is left out, so its count can be short.", "Energies are from the valence-band top, and states are counted down to −12 eV, or −17 for Bi 6s. A shell may have gaps between its marks, so its centre is a mean and needn't be a level. Weight in a distant band can pull a mark far out, and the centre too.", "The shares of the highest filled and the lowest empty state are means over any states that are degenerate with them. Those within 0.3 eV can differ, since a flatter band nearby can outweigh that state.", "The rest of the states lies in shells that aren't named, such as most elements' outer s, or in no orbital, as between the atoms. Most metals' empty p shells aren't projected on, so their neighbours' counts and shares take in part of that weight.", "These states are calculated without spin–orbit coupling, which would split Bi 6p and Ta 5d.", "The remaining notes are on the crystal's structure and ground state.", "With spin–orbit coupling a gap in r²SCAN is usually too narrow, so it needn't be nearer the real one than the gap without."], "values": {"filled_shells": {"Bi 6s": {"electrons_per_atom": 1.8, "centre_eV": -8.72, "lower_mark_eV": -10.3, "upper_mark_eV": -1.3}, "Bi 6p": {"electrons_per_atom": 1.1, "centre_eV": -4.87, "lower_mark_eV": -6.0, "upper_mark_eV": -2.7}, "Ti 3d": {"electrons_per_atom": 1.9, "centre_eV": -4.28, "lower_mark_eV": -5.7, "upper_mark_eV": -2.4}, "Ta 5d": {"electrons_per_atom": 2.3, "centre_eV": -4.82, "lower_mark_eV": -5.9, "upper_mark_eV": -2.8}, "O 2p": {"electrons_per_atom": 4.9, "centre_eV": -3.48, "lower_mark_eV": -5.6, "upper_mark_eV": -1.7}}, "shares_within_0.3_eV_of_the_valence_band_top_percent": {"O 2p": 78, "Bi 6s": 18, "Ti 3d": 1, "the rest": 2}, "shares_within_0.3_eV_of_the_conduction_band_bottom_percent": {"Ti 3d": 66, "Bi 6p": 14, "Ta 5d": 9, "O 2p": 9, "the rest": 3}, "shares_of_the_highest_filled_state_percent": {"O 2p": 80, "Bi 6s": 18, "the rest": 2}, "shares_of_the_lowest_empty_state_percent": {"Ti 3d": 66, "Bi 6p": 18, "Ta 5d": 7, "O 2p": 6, "the rest": 3}}, "structure": {"cell": {"a": 5.217, "c": 9.897}, "sites": [["Bi", "2b", 0, 0, 0], ["Ti", "2c", "1/3", "2/3", 0.25], ["Ta", "2d", "2/3", "1/3", 0.25], ["O", "12i", 0.0032, 0.3707, 0.1413]], "relaxed_in": "r²SCAN", "starting_structure": "a calculated one from the Alexandria database"}, "ground_state": {"method": "r²SCAN", "program": "our DFT code", "energy_above_hull_meV_per_atom": 21, "magnetic_order": "none"}, "notes_on_the_results": {"notes": ["The remaining notes are on the crystal's structure and ground state.", "Without spin–orbit coupling, a wide gap in r²SCAN of an oxide of Bi is typically within about 10% of the measured edge of absorption."]}, "run_times": {"this_property": ["Our DFT code, r²SCAN single point with density of states (18 atoms, 108 k-points, 864-point k-mesh for the density of states): 19 s on 16 vCPUs (AMD EPYC)."]}}